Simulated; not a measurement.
{"formula": "YAl3N4", "space_group": "Cm", "property": "a dopant's or impurity's charge states, levels and formation energy", "of": {"defect": "Si on Al's site", "site": ["Al", "2a", 0.2359, 0, 0.8852]}, "series": ["Guests on Al's site in YAl3N4 (Cm)", "Si on Al's site in different crystals"], "results": {"r²SCAN": {"method": {"name": "r²SCAN supercell at one k-point, searched from several starting structures in PBEsol, corrected for its size, and set against HSE06's band edges, with the energies of the states that are stable or nearly so from a larger supercell of 144 atoms", "program": "VASP 6.6.1 for the supercells and the alignment of the band edges, and our DFT code for the host's permittivities, gap in HSE06 and competing phases, with our own scripts for the search, the relaxations and the size correction", "known_error": "As it's run here, 16 levels of single donors were 0.12 eV from measured ones on average, or 39% of their mean depth. It gave no value for 4 more, which may be the harder ones. The tests of the method as it's run here weren't blind: the calculation, and our rules for which values count, were refined after results on those cases had been seen, though nothing was fitted to them. With earlier builds and no larger supercell, a blind test missed our pass mark on 20 donors, whose depths were 0.15 eV from measured ones on average (75% of the mean depth). Formation energies were checked only for 8 interstitial 3d metals in Si, and were 0.43 eV (16%) from measured ones on average, and mostly too low.", "formation_energies": "They are VASP's, all lowered by 0.05 eV, which is our DFT code's difference from it on single points at a charge of +1, each with its own elements. That is because VASP's PAW files here are lighter."}, "values": {"host_band_gap_in_HSE06_eV": 3.71, "stable_charges": [1, -1], "further_charges_may_be_stable": true, "transition_levels": [{"charges": "+1/-1", "above_valence_band_eV": 3.62, "below_conduction_band_eV": 0.09}], "formation_energy_with_fermi_level_at_valence_band_top_eV": {"+1": -2.4, "-1": 4.85}, "formation_energy_with_fermi_level_in_mid_gap_eV": -0.54, "growth_for_these_energies": {"favours_the_defect": "most", "chemical_potentials_from_elements_at_0_K_eV": {"Si": -0.15, "Al": -1.02}, "in_equilibrium_with": ["the phases into which the crystal would decompose, in its place", "solid Y₃Si₅ from our own calculations", "solid Y₃Si₆N₁₁ from the Materials Project", "solid AlN from the Materials Project", "solid YN from the Materials Project"]}}, "bader_charges": {"method": "Bader's partition of r²SCAN's density in our DFT code, on VASP's structures and spins, in units of e. They are usually much smaller than formal charges.", "by_the_cell's_charge": {"+1": {"guest": 3.11, "atom_that_it_replaces": 2.47, "nearest_neighbours": [{"element": "N", "count": 4, "mean_charge": -2.36, "in_the_perfect_crystal": -2.39}]}, "−1": {"guest": 1.73, "atom_that_it_replaces": 2.47, "nearest_neighbours": [{"element": "N", "count": 3, "mean_charge": -2.37, "in_the_perfect_crystal": -2.36}]}}}, "second_code": {"method": "Our DFT code repeated the stable states in r²SCAN as single points on VASP's structures and spins, with its own PAW files and its own energies of the elements. It then searched each for a lower electronic state, with the spin free and the atoms held. The structures, the band edges, any change in a larger supercell and any hydrogen-like estimate are taken from the first calculation, so those aren't checked.", "levels_above_valence_band": {"(+1/−1)": {"VASP_eV": 3.62, "dft_eV": 3.63, "difference_as_percent_of_the_gap": 0.4}}, "formation_energy_from_the_elements_in_mid_gap": {"VASP_eV": 0.38, "dft_eV": 0.33, "difference_as_percent": -14.2}, "search_by_charge": {"+1": "It found no state more than 0.05 eV lower.", "−1": "It found no state more than 0.05 eV lower."}}}, "HSE06": {"method": {"name": "HSE06 supercell at one k-point, with the atoms relaxed from where r²SCAN left them after a search in PBEsol, and corrected for its size, with r²SCAN's changes of energy in a larger supercell of 144 atoms", "program": "Our DFT code, after the semilocal runs in VASP 6.6.1, with our own scripts for the search, the relaxations and the size correction", "known_error": "As it's run here, 19 levels of single donors were 0.10 eV from measured ones on average, or 32% of their mean depth. It gave no value for 1 more, which may be the harder ones. The tests of the method as it's run here weren't blind: the calculation, and our rules for which values count, were refined after results on those cases had been seen, though nothing was fitted to them. With an earlier build of VASP, no larger supercell and the atoms held, a blind test missed our pass mark on 20 donors, whose depths were 0.13 eV from measured ones on average (59% of the mean depth)."}, "values": {"host_band_gap_eV": 3.73, "stable_charges": [1, -1], "further_charges_may_be_stable": true, "transition_levels": [{"charges": "+1/-1", "above_valence_band_eV": 3.61, "below_conduction_band_eV": 0.12}]}}, "DD-RSH-CAM": {"method": {"name": "DD-RSH-CAM supercell at one k-point, with the atoms relaxed from where r²SCAN left them after a search in PBEsol, and corrected for its size, with r²SCAN's changes of energy in a larger supercell of 144 atoms", "program": "Our DFT code, after the semilocal runs in VASP 6.6.1, with our own scripts for the search, the relaxations and the size correction", "known_error": "As it's run here, 20 levels of single donors were 0.15 eV from measured ones on average, or 50% of their mean depth, and mostly too deep. The tests of the method as it's run here weren't blind: the calculation, and our rules for which values count, were refined after results on those cases had been seen, though nothing was fitted to them. With an earlier build of VASP, no larger supercell and the atoms held, a blind test missed our pass mark on 17 donors, whose depths were 0.19 eV from measured ones on average (79% of the mean depth)."}, "values": {"host_band_gap_eV": 4.26, "stable_charges": [1, -1], "transition_levels": [{"charges": "+1/-1", "above_valence_band_eV": 4.11, "below_conduction_band_eV": 0.15}]}}}, "agreement": "The functionals r²SCAN, HSE06 and DD-RSH-CAM agree that this defect can turn positive (a donor level) or negative (an acceptor level), and that it is stable at a charge of +1 and −1. A level counts here however deep it is, and needn't dope the crystal. Further charges may be stable in r²SCAN and HSE06. The one level that can be compared is (+1/−1): r²SCAN, HSE06 and DD-RSH-CAM put it 98%, 97% and 96% of the way up their gaps, and differ by 2% of the gap. These results aren't independent: the hybrids start from r²SCAN's structures and spins, or from each other's, and try no other charge, and r²SCAN takes HSE06's band edges.", "formation_energy_from_the_elements_in_mid_gap": {"about": "The guest comes from its element at 0 K, and any atom that it replaces returns to its own, so no compound limits their chemical potentials. The Fermi level is in the middle of HSE06's gap, and each method has its own lowest charge there. The elements have r²SCAN's structures and magnetic orders in each method, but for weak moments and moves worth under 0.05 eV, and any change that r²SCAN found in a larger supercell is added in each. Unless it's noted otherwise, the r²SCAN and rev-vdW-DF2 values are VASP's, shifted by our DFT code's difference from it on single points in r²SCAN. The HSE06 value comes from the same code and supercells as its levels, with no dispersion forces. The rev-vdW-DF2 value comes from single points in VASP on r²SCAN's structures and spins, at each charge within 0.5 eV of the lowest in r²SCAN. HSE06's and rev-vdW-DF2's formation energies haven't been checked against measurements.", "r²SCAN": {"program": "VASP, shifted towards our DFT code", "charge": 1, "energy_eV": 0.33}, "HSE06": {"program": "our DFT code", "charge": 1, "energy_eV": 0.24, "by_charge_with_fermi_level_at_valence_band_top_eV": {"+1": -1.62, "−1": 5.6}}, "rev-vdW-DF2": {"program": "VASP, shifted towards our DFT code", "charge": 1, "energy_eV": 0.53}, "agreement": {"on_the_sign": "they agree", "spread_eV": 0.29, "spread_as_percent_of_the_mean_size": 79}}, "explaining_quantities": {"about": "These are for the first supercell, and the charges that came out stable, except those whose energy is only an estimate. Each functional relaxes from the last one's structure, and stops once it's predicted to gain under 8 meV more (16 in r²SCAN, after its first step), so distances may be a few hundredths of an Å off its own minimum, or still the last one's. One k-point can split bonds that should be equal, by as much as 6% for a soft centre in a narrow gap, and so a splitting of that size doesn't show a real distortion. A guest's move off its site may be false too. Orbitals are Kohn–Sham ones at the supercell's one k-point, which misses the band edges, and count from that functional's own valence-band top with no correction for the cell's charge, so they aren't transition levels. The nearest atoms needn't all be bonded.", "host_band_edges_on_r²SCAN's_structure_with_the_mean_potentials_aligned": {"r²SCAN": {"valence_band_top_eV": 0.0, "conduction_band_bottom_eV": 2.99}, "HSE06": {"valence_band_top_eV": -0.67, "conduction_band_bottom_eV": 3.04}}, "host_static_permittivity_in_r²SCAN_principal_values": [9.7, 9.8, 11.6], "r²SCAN": {"moments_and_shares": "within VASP's atomic spheres", "nearest_atoms_of_the_replaced_atom_Å": {"N": [1.91, 1.93, 1.93, 2.06]}, "by_charge": {"+1": {"nearest_atoms_Å": {"N": [1.79, 1.79, 1.81, 1.81]}, "guest_off_its_site_Å": 0.13, "largest_move_of_a_host_atom_Å": 0.92, "the_cell's_moment_μB": 0, "highest_filled_orbital": {"eV": -0.05, "percent_on_the_guest": 0}, "lowest_empty_orbital": {"eV": 3.7, "percent_on_the_guest": 1}}, "-1": {"nearest_atoms_Å": {"N": [1.81, 1.87, 1.87], "Y": [2.83]}, "guest_off_its_site_Å": 0.33, "largest_move_of_a_host_atom_Å": 1.05, "the_cell's_moment_μB": 0, "highest_filled_orbital": {"eV": 1.68, "percent_on_the_guest": 27}, "lowest_empty_orbital": {"eV": 3.63, "percent_on_the_guest": 2}}}}, "HSE06": {"moments_and_shares": "Hirshfeld's and Voronoi's, in our DFT code", "nearest_atoms_of_the_replaced_atom_Å": {"N": [1.91, 1.93, 1.93, 2.07]}, "by_charge": {"+1": {"nearest_atoms_Å": {"N": [1.78, 1.79, 1.81, 1.81]}, "guest_off_its_site_Å": 0.14, "largest_move_of_a_host_atom_Å": 0.93, "the_cell's_moment_μB": 0, "highest_filled_orbital": {"eV": -0.05, "percent_on_the_guest": 1}, "lowest_empty_orbital": {"eV": 4.48, "percent_on_the_guest": 1}}, "-1": {"nearest_atoms_Å": {"N": [1.81, 1.87, 1.87], "Y": [2.85]}, "guest_off_its_site_Å": 0.31, "largest_move_of_a_host_atom_Å": 1.06, "the_cell's_moment_μB": 0, "highest_filled_orbital": {"eV": 1.91, "percent_on_the_guest": 36}, "lowest_empty_orbital": {"eV": 4.41, "percent_on_the_guest": 3}}}}, "DD-RSH-CAM": {"moments_and_shares": "Hirshfeld's and Voronoi's, in our DFT code", "nearest_atoms_of_the_replaced_atom_Å": {"N": [1.91, 1.93, 1.93, 2.07]}, "by_charge": {"+1": {"nearest_atoms_Å": {"N": [1.78, 1.78, 1.81, 1.81]}, "guest_off_its_site_Å": 0.14, "largest_move_of_a_host_atom_Å": 0.95, "the_cell's_moment_μB": 0, "highest_filled_orbital": {"eV": -0.04, "percent_on_the_guest": 1}, "lowest_empty_orbital": {"eV": 5.1, "percent_on_the_guest": 1}}, "-1": {"nearest_atoms_Å": {"N": [1.8, 1.87, 1.87], "Y": [2.85]}, "guest_off_its_site_Å": 0.32, "largest_move_of_a_host_atom_Å": 1.07, "the_cell's_moment_μB": 0, "highest_filled_orbital": {"eV": 2.1, "percent_on_the_guest": 37}, "lowest_empty_orbital": {"eV": 5.05, "percent_on_the_guest": 3}}}}}, "structure": {"host": {"relaxed_in": "r²SCAN", "relaxed_by": "our DFT code", "cell": {"a": 11.845, "b": 3.271, "c": 5.736, "beta": 118.34}, "sites": [["Y", "2a", 0, 0, 0], ["Al", "2a", 0.2359, 0, 0.8852], ["Al", "2a", 0.4979, 0, 0.4855], ["Al", "2a", 0.7508, 0, 0.414], ["N", "2a", 0.053, 0, 0.6809], ["N", "2a", 0.3036, 0, 0.2896], ["N", "2a", 0.5731, 0, 0.2669], ["N", "2a", 0.7878, 0, 0.784]], "starting_structure": "an ordered model of a disordered alloy, made by putting other elements into a structure from the Materials Project or the Crystallography Open Database and relaxing it with the learned potential PET-OMat"}, "defect_in_r²SCAN": {"supercell_vectors_Å": [[0.0, -9.812, 0.0], [9.133, 0.0, 5.029], [-8.634, -4.906, 5.067]], "the_16_nearest_atoms_from_the_guest_by_charge_Å": {"+1": [["N", -0.53, 0.0, 1.7], ["N", -1.46, 0.0, -1.04], ["N", 0.89, -1.51, -0.45], ["N", 0.89, 1.51, -0.45], ["Y", -2.97, 0.0, 0.63], ["Al", -1.58, 1.68, -2.0], ["Al", -1.58, -1.68, -2.0], ["Al", 1.56, -1.61, -2.34], ["Al", 1.56, 1.6, -2.34], ["Al", 0.1, 3.27, 0.07], ["Al", 0.1, -3.27, 0.07], ["Al", -1.2, -1.62, 2.62], ["Al", -1.21, 1.62, 2.62], ["Y", 2.85, -1.6, 0.64], ["Y", 2.85, 1.61, 0.64], ["N", -0.11, 1.66, -3.11]], "-1": [["N", -1.43, 0.01, -1.11], ["N", 0.97, -1.56, -0.36], ["N", 0.97, 1.56, -0.36], ["Y", -2.72, -0.01, 0.8], ["Al", -1.6, -1.69, -1.89], ["Al", -1.6, 1.7, -1.9], ["Al", 1.6, -1.66, -2.21], ["Al", 1.6, 1.66, -2.21], ["Al", 0.11, -3.23, 0.26], ["Al", 0.12, 3.24, 0.25], ["Y", 2.85, 1.61, 0.86], ["Y", 2.86, -1.6, 0.86], ["N", -0.14, 0.0, 3.4], ["N", -0.09, -1.73, -2.97], ["N", -0.09, 1.73, -2.98], ["Al", -1.15, -1.57, 3.09]]}}}, "notes": {"on all the methods": ["Charges from +1 to −1 were calculated, in a supercell of 72 atoms whose images lie 9.8 Å apart. There, at one mean-value k-point, away from Γ, VASP relaxed 99 defect structures with PBEsol, and then, with r²SCAN, the best at each charge that the defect held. A relaxation stops, often at its first step in the second functional, once it is predicted to gain under 4 meV more in the first or 8 meV in the second (16 after its first step), and that gain is counted. One that runs out of steps may have up to 50 meV left. The size correction (after Kumagai and Oba) uses a static permittivity of 9.7 to 11.6 by axis. Of the structures in PBEsol, 36 began from random distortions on the reported site, at charges of +1, 0 and −1, and 14 of these came to no usable end. Where PBEsol left other forms near the best there, the lowest few were relaxed in r²SCAN too. Last, four in PBEsol began from the best structure of a nearby charge. That stage, with its finds carried to nearby charges, lowered the first supercell's own state by 0.25 eV at +1 and 0.11 eV at −1. Since the first supercell's size can decide between close structures, one more of them, at a charge of −1, was relaxed in r²SCAN in a larger one too. For the charge −1 such a structure lies 0.75 eV (20% of HSE06's gap) below the earlier choice there, and 0.11 eV above it in the first supercell. It takes that one's place in both cells. A structure that was replaced didn't go on to the hybrids, in which it could be the lower. Each of three sites of Al had its own search through the charges. The numbers here are for the site Al1, on which the defect costs least in r²SCAN, to within 0.05 eV, at a charge of −1.", "The levels on the other sites are only for information, and are from r²SCAN's energies in the first supercell, counted from HSE06's valence-band top. On Al2 it costs 0.06 eV less in mid-gap, and has (+1/0) at 3.60 eV. On Al3 it costs 0.14 eV more in mid-gap, and has (+1/−1) at 3.60 eV.", "Only the nearest neighbours are listed, so longer bonds may be left out.", "An element's sites are numbered in the order in which the structure lists them.", "Every value leaves out spin–orbit coupling, which in r²SCAN hardly changes the host's gap.", "The host was relaxed with its symmetry kept. On a coarser k-mesh that both codes took, VASP's gap with the supercell's PAW files differs from our DFT code's in HSE06 by −0.021 eV (−0.6%), and in DD-RSH-CAM by −0.032 eV (−0.8%).", "DD-RSH-CAM's share of exact exchange comes from the electronic permittivity in r²SCAN, and wasn't made self-consistent. Fitted to the screening in the random-phase approximation on r²SCAN's bands, its inverse range is 1.39 Å⁻¹.", "The search can still miss a lower structure. In 91 settled defects of a random sample, twelve further random starting structures at each charge that they held lowered the least energy at some Fermi level by over 0.1 eV in 11, in r²SCAN's first supercell. The median of those falls was 0.4 eV (17% of the gap), and the largest 1.9 eV. Counting unstable charges too, 27 of 424 states fell by over 0.1 eV. This record's values include no such further random structures.", "At a charge of +1 and −1, the stage with random starts replaced the search's earlier state, for a gain of under 0.5 eV. That earlier state may not have gone on to any larger supercell or hybrid, where it could be the lower. ", "To scale any error here, 0.1 eV is 2.7% of this crystal's gap in HSE06. The tests and other runs of ours that the methods' notes cite mostly used earlier builds of the programs."], "on r²SCAN": ["Aligned by the mean electrostatic potential, HSE06's valence-band top lies 0.67 eV below r²SCAN's, and its conduction-band bottom 0.05 eV above r²SCAN's, whose gap is 2.99 eV with the supercell's settings. Unless it is said below, a deep level stays put while those edges move, so its depth changes by that edge's shift.", "With r²SCAN, VASP also relaxed the states that are stable or nearly so in a larger supercell, of 144 atoms whose images lie 12.4 Å apart, and corrected them likewise. That changed their energies by −0.01 eV at +1, +0.07 eV at 0, +0.10 eV at 0 with the electron trapped and +0.19 eV at −1. The results include those changes, while the structures are the first cell's. Any other charge takes the change of the nearest one that was repeated without a trapped carrier, or of that one's earlier structure where the larger cell chose another. Counting from the valence-band top, and with the structures that the larger cell chose, the first cell alone gave (+1/−1) at 3.52 eV. A still larger cell might move (+1/−1) by up to as much again, either way.", "The level (+1/−1) takes more than one electron at once, but there the charge 0 lies 0.05 eV higher by a hydrogen-like estimate, so near that a negative U isn't shown.", "At a charge of +1, it has 4 N at 1.80 Å, where Al had 4 N at 1.91 to 2.06 Å, and one Al atom has moved 0.9 Å away from the defect's site. At a charge of −1, it has 3 N at 1.81 to 1.87 Å, where Al had 4 N at 1.91 to 2.06 Å (of which 1 N is now 3.40 Å away), and lies 0.3 Å off the site, and one N atom has moved 1.1 Å away from the defect's site.", "These energies put the crystal 276 meV per atom above its competing phases of other formulas, so it is taken as level with them, which narrows the chemical potentials' range or fixes them.", "N₂ is taken as no richer than at 1000 K and 1 bar, and all else is at 0 K. With the Fermi level less than 2.40 eV above the valence-band top its energy is below zero, so it would form until it had pushed the Fermi level back. No growth is in equilibrium with so unstable a crystal. ", "The level (+1/−1) lies so near the conduction-band bottom that the charge −1 may not be stable. HSE06 often makes so wide a gap too narrow, by a few tenths of an eV or, in the widest, by over 2 eV, so levels may lie further from one edge or both than is given, and one just inside the true gap may be missed. The edges' error also passes into the formation energies of charged states, and of those with a shallow or localised carrier.", "The chemical potentials rest on energies at 0 K in r²SCAN, by our DFT code, of the elements, the host and any competing phases, each relaxed within its symmetry and searched for lower magnetic states in small cells. Those phases were picked from lists of known and predicted crystals by earlier calculations and learned potentials' estimates, so one may have been missed. Unmeasured cells that seem to be only the host with a little of the guest weren't counted.", "The potentials depend on a compound of which our lists have no measured structure. If it isn't really so stable, the defect would usually cost less."], "on HSE06": ["Our DFT code then relaxed the perfect cell and four of the defect's structures in HSE06, on the same lattice. The perfect cell's atoms moved by up to 0.01 Å, which gained 0.02 eV, and the defect's structures were given the same moves beforehand. The valence-band top and the gap of 3.73 eV are HSE06's by our DFT code for the crystal's own cell, whose atoms were relaxed likewise, but on a k-mesh and with its symmetry kept. That widened the gap by 0.02 eV.", "At each structure's end our DFT code searched for a lower electronic state, with the net spin free. The atoms were held in that search, so it can miss a state that is lower only once they have moved. For the states that count it found none more than 0.03 eV lower.", "With r²SCAN, VASP also relaxed the states that are stable or nearly so in a larger supercell, of 144 atoms whose images lie 12.4 Å apart, and corrected them likewise. That changed their energies by −0.01 eV at +1, +0.07 eV at 0 and +0.19 eV at −1. HSE06 wasn't run in that cell, and its energies at those charges are given the same changes. A still larger cell might move a level by up to as much again, either way. Any other charge takes the change of the nearest one that was repeated without a trapped carrier, or of that one's earlier structure where the larger cell chose another. Where its own electron is spread and not trapped, that state takes the change of the one without it.", "As the Fermi level rises through the gap, the defect's charge goes from +1 to −1. (+1/−1) lies 3.61 eV above the valence-band top and 0.12 eV below the conduction-band bottom. It takes more than one electron at once, but there the charge 0 lies 0.08 eV higher by a hydrogen-like estimate, so near that a negative U isn't shown.", "Counting from the valence-band top, the study from r²SCAN's energies, in HSE06's gap of 3.71 eV on r²SCAN's structure, has (+1/−1) at 3.62 eV.", "At a charge of +1, it has 4 N at 1.78 to 1.81 Å, where Al had 4 N at 1.91 to 2.07 Å, and one Al atom has moved 0.9 Å away from the defect's site. At a charge of −1, it has 3 N at 1.81 to 1.87 Å, where Al had 4 N at 1.91 to 2.07 Å (of which 1 N is now 3.39 Å away), and lies 0.3 Å off the site, and one N atom has moved 1.1 Å away from the defect's site.", "The defect's own relaxation in HSE06 gained 0.02 eV at +1, 0.01 eV at 0 and 0.02 eV at −1.", "HSE06 often makes so wide a gap too narrow, by a few tenths of an eV or, in the widest, by over 2 eV, so levels may lie further from one edge or both than is given, and one just inside the true gap may be missed."], "on DD-RSH-CAM": ["Our DFT code then relaxed the perfect cell and four of the defect's structures in DD-RSH-CAM, on the same lattice. The perfect cell's atoms moved by up to 0.01 Å, which gained 0.03 eV, and the defect's structures were given the same moves beforehand. The valence-band top and the gap of 4.26 eV are DD-RSH-CAM's by our DFT code for the crystal's own cell, whose atoms were relaxed likewise, but on a k-mesh and with its symmetry kept. That widened the gap by 0.04 eV. DD-RSH-CAM's share of exact exchange falls from 100% at short range to 20% at long range, which is the inverse of the crystal's electronic permittivity, and is half way between at 0.3 Å.", "At each structure's end our DFT code searched for a lower electronic state, with the net spin free. The atoms were held in that search, so it can miss a state that is lower only once they have moved. For the states that count it found none more than 0.03 eV lower.", "With r²SCAN, VASP also relaxed the states that are stable or nearly so in a larger supercell, of 144 atoms whose images lie 12.4 Å apart, and corrected them likewise. That changed their energies by −0.01 eV at +1, +0.07 eV at 0 and +0.19 eV at −1. DD-RSH-CAM wasn't run in that cell, and its energies at those charges are given the same changes. A still larger cell might move a level by up to as much again, either way. Any other charge takes the change of the nearest one that was repeated without a trapped carrier, or of that one's earlier structure where the larger cell chose another. Where its own electron is spread and not trapped, that state takes the change of the one without it.", "As the Fermi level rises through the gap, the defect's charge goes from +1 to −1. (+1/−1) lies 4.11 eV above the valence-band top and 0.15 eV below the conduction-band bottom. It takes more than one electron at once (negative U), and there the charge 0 lies 0.11 eV higher by a hydrogen-like estimate.", "Counting from the valence-band top, the study from r²SCAN's energies, in HSE06's gap of 3.7 eV, has (+1/−1) at 3.62 eV. That puts (+1/−1) 0.09 eV below HSE06's conduction-band bottom.", "At a charge of +1, it has 4 N at 1.78 to 1.81 Å, where Al had 4 N at 1.91 to 2.07 Å, and one Al atom has moved 1.0 Å away from the defect's site. At a charge of −1, it has 3 N at 1.80 to 1.87 Å, where Al had 4 N at 1.91 to 2.07 Å (of which 1 N is now 3.41 Å away), and lies 0.3 Å off the site, and one N atom has moved 1.1 Å away from the defect's site.", "The defect's own relaxation in DD-RSH-CAM gained 0.03 eV at +1, 0.02 eV at 0 and 0.03 eV at −1."]}, "run_times": ["HSE06 single point, with a search for lower states, in our DFT code (72 atoms): 175 s on 8 vCPUs (AMD EPYC).", "HSE06 relaxation, with a search for lower states, in our DFT code, 5 runs (72 atoms): 117 to 636 s each on 8 vCPUs (AMD EPYC, Intel Xeon).", "HSE06 band edges of the host in our DFT code (8 atoms): 15 s on 16 vCPUs (AMD EPYC).", "HSE06 relaxation of the host's own cell in our DFT code (8 atoms): 34 s on 8 vCPUs (AMD EPYC).", "HSE06 band edges of the host in our DFT code (8 atoms): 35 s on 8 vCPUs (Intel Xeon).", "DD-RSH-CAM single point, with a search for lower states, in our DFT code (72 atoms): 261 s on 8 vCPUs (AMD EPYC).", "DD-RSH-CAM relaxation, with a search for lower states, in our DFT code, 5 runs (72 atoms): 179 to 1,876 s each on 8 vCPUs (AMD EPYC, Intel Xeon).", "DD-RSH-CAM band edges of the host in our DFT code (8 atoms): 25 s on 16 vCPUs (AMD EPYC).", "DD-RSH-CAM relaxation of the host's own cell in our DFT code (8 atoms): 42 s on 8 vCPUs (AMD EPYC).", "DD-RSH-CAM band edges of the host in our DFT code (8 atoms): 39 s on 8 vCPUs (AMD EPYC).", "HSE06 single point of a reference in our DFT code, 2 runs (1 to 2 atoms): 12 to 13 s each on 8 vCPUs (AMD EPYC).", "r²SCAN single point, with a search for lower states, in our DFT code, 3 runs (72 atoms): 29 to 120 s each on 8 vCPUs (AMD EPYC, Intel Xeon).", "r²SCAN single point of a reference in our DFT code, 2 runs (1 to 2 atoms): 3 s each on 8 vCPUs (AMD EPYC)."]}